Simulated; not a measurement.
{"formula": "KTl2PbCl5", "space_group": "Cmc2_1", "property": "Bader charges", "method": {"name": "r²SCAN+rVV10, with Bader's analysis of the density", "program": "our DFT code", "known_error": "In our tests on over 100 crystals, our DFT code's and VASP's mean charges of an element differed by 0.01 e in the median, and by about 0.3 e at most, in perchlorates, where our DFT code's match a calculation with all the electrons."}, "notes": ["A Bader charge is not an oxidation state: in a salt it's usually smaller, and in an alloy it also counts how the atoms share the space.", "Our own script averages the atoms' charges, and gives any maximum of the density on a bond between two like atoms of a non-metal or metalloid to those atoms.", "The values leave out spin–orbit coupling.", "The remaining notes are on the crystal's structure and ground state.", "Without spin–orbit coupling, the gap in r²SCAN+rVV10 of a halide of Tl or Pb is typically about 10% too narrow.", "With spin–orbit coupling a gap in r²SCAN+rVV10 is usually too narrow, so it needn't be nearer the real one than the gap without."], "caution": "The crystal's structure or ground state is in some doubt; see the notes after the results.", "structure": {"cell": {"a": 4.26, "b": 18.465, "c": 14.635}, "sites": [["K", "4a", 0, 0.0522, 0], ["Tl", "4a", 0, 0.3661, 0.1484], ["Tl", "4a", 0, 0.4278, 0.7953], ["Pb", "4a", 0, 0.2596, 0.3984], ["Cl", "4a", 0, 0.0083, 0.686], ["Cl", "4a", 0, 0.1092, 0.4598], ["Cl", "4a", 0, 0.2154, 0.028], ["Cl", "4a", 0, 0.2473, 0.7596], ["Cl", "4a", 0, 0.4108, 0.366]], "relaxed_in": "r²SCAN+rVV10", "starting_structure": "a calculated one from the Alexandria database"}, "values": {"mean_charges_e": {"K": 0.85, "Tl": 0.74, "Pb": 1.31, "Cl": -0.73}, "mean_basin_volumes_Å3": {"K": 21.0, "Tl": 32.3, "Pb": 24.3, "Cl": 33.5}}, "ground_state": {"method": "r²SCAN+rVV10", "program": "our DFT code", "energy_above_hull_meV_per_atom": 74, "magnetic_order": "none"}, "notes_on_the_results": {"notes": ["The basins leave out 4% of the cell, where the density is under 0.001 electrons per bohr³.", "The remaining notes are on the crystal's structure and ground state.", "The crystal's relaxation moved far from the starting structure."]}, "run_times": {"this_property": ["Our DFT code, r²SCAN+rVV10 single point with Bader charges (18 atoms, 80 k-points): 27 s on 16 vCPUs (Intel Xeon)."]}}